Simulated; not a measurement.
{"formula": "Ba2In4Ga3Bi", "space_group": "P-4m2", "property": "relaxed structure and formation energy", "method": {"name": "r²SCAN", "program": "dft", "known_error": "On alloys and other crystals with few anions or none in our tests, it missed measured formation enthalpies by 0.05 eV per atom and volumes by 1.5% on average. Its competing phases and elements may have used any of our builds. Put on one zero, their energies agreed within 0.13 meV per atom in nine of ten, but about one magnetic run in fifty ended in another state."}, "notes": ["A learned potential took the relaxation's first steps, and DFT finished it. No distortion of lower symmetry was looked for, except any that an order of spins or orbitals brings, so the crystal may be unstable against one.", "The values with spin–orbit coupling rest on a further run, with no atom moved. All the others leave it out.", "The hull is built from a list of measured and predicted phases of these elements, in the same method. Most of those were relaxed by a learned potential and then loosely by DFT, which in a few left the potential's cell as it was.", "Without spin–orbit coupling, which lowers free atoms of Tl, Pb, Bi and Po, the cohesive energy is too high.", "The states at the Fermi level are averaged over about 0.1 eV.", "A label such as In1 counts that element's sites, in the structure's order.", "Our list of phases has no other structure of this formula, so none was compared."], "values": {"formation_energy_eV_per_atom": -0.44, "energy_above_hull_meV_per_atom": 80, "cohesive_energy_eV_per_atom": 2.89, "band_gap_eV": 0.0, "states_at_fermi_level_per_eV_per_atom": 0.32, "unenhanced_sommerfeld_coefficient_mJ_per_K2_per_mol_of_atoms": 0.75, "density_g_per_cm3": 6.7, "volume_Å3_per_atom": 28.56, "magnetic_order": "none", "formation_energy_with_spin_orbit_eV_per_atom": -0.437, "band_gap_with_spin_orbit_eV": 0.0, "states_at_fermi_level_with_spin_orbit_per_eV_per_atom": 0.32, "dimensions_of_bonding": 3, "is_polar": false, "nearest_neighbours_Å": {"In–Ga": 2.69, "In–Bi": 2.97, "Ba–In": 3.73}, "neighbours": {"Ba": "8 In (4 at 3.73 and 4 at 3.79 Å), 6 Ga (2 at 3.81 and 4 at 3.83 Å) and 2 Bi at 3.81 Å", "In1 and In2": "4 Ga at 2.87 Å, 4 In at 3.56 Å and 4 Ba at 3.73 Å", "In3": "3 Ga (1 at 2.69 and 2 at 2.97 Å), 2 Bi at 2.97 Å and 4 Ba at 3.79 Å", "Ga1": "4 In at 2.97 Å, 4 Bi at 3.56 Å and 4 Ba at 3.81 Å [distorted cuboctahedron]", "Ga2": "5 In (1 at 2.69 and 4 at 2.87 Å) and 4 Ba at 3.83 Å", "Bi": "4 In at 2.97 Å, 4 Ga at 3.56 Å and 4 Ba at 3.81 Å"}, "lowest_mixture_of_other_formulas": [{"formula": "BaGa4", "space_group": "I4/mmm", "share_of_atoms": 0.375, "formation_energy_eV_per_atom": -0.509, "structure_is_from": "the Materials Project"}, {"formula": "BaIn4", "space_group": "I4/mmm", "share_of_atoms": 0.375, "formation_energy_eV_per_atom": -0.513, "structure_is_from": "the Materials Project"}, {"formula": "BaIn2Bi2", "space_group": "R-3m", "share_of_atoms": 0.25, "formation_energy_eV_per_atom": -0.548, "structure_is_from": "Alexandria"}], "energy_above_that_mixture_meV_per_atom": 80}, "structure": {"cell": {"a": 5.041, "c": 11.24}, "sites": [["Ba", "2g", 0, 0.5, 0.2452], ["In", "1a", 0, 0, 0], ["In", "1b", 0.5, 0.5, 0], ["In", "2g", 0, 0.5, 0.6397], ["Ga", "1c", 0.5, 0.5, 0.5], ["Ga", "2g", 0, 0.5, 0.8787], ["Bi", "1d", 0, 0, 0.5]], "relaxed_in": "r²SCAN", "before_relaxation": {"source": "a calculated one from the Alexandria database", "space_group": "P-4m2", "cell": {"a": 5.105, "c": 11.331}, "sites": [["Ba", "2g", 0, 0.5, 0.2455], ["In", "1a", 0, 0, 0], ["In", "1b", 0.5, 0.5, 0], ["In", "2g", 0, 0.5, 0.6403], ["Ga", "1c", 0.5, 0.5, 0.5], ["Ga", "2g", 0, 0.5, 0.8804], ["Bi", "1d", 0, 0, 0.5]]}}, "notes_on_the_results": {"notes": ["The formation energy is relative to bcc Ba, tetragonal In, α-Ga and rhombohedral Bi.", "No moments survive from a start with parallel spins."]}, "run_times": {"relaxation_and_ground_state": ["The learned potential PET-MAD, first guess at the structure, which DFT may not use (10 atoms): 11 s on 4 vCPUs (AMD EPYC).", "r²SCAN single point, 4 runs (10 atoms): from 13 s (128 k-points, light settings) to 22 s (294 k-points) on 4 vCPUs (AMD EPYC), summing to 75 s.", "r²SCAN relaxation, 2 runs (10 atoms): 12 s (128 k-points, 4 steps) and 22 s (294 k-points, 5 steps) on 16 vCPUs (AMD EPYC).", "r²SCAN single point with band energies (10 atoms, 192 k-points, bands at 102 k-points): 16 s on 16 vCPUs (AMD EPYC).", "r²SCAN single point with density of states (10 atoms, 64 k-points, 512-point k-mesh for the density of states): 25 s on 4 vCPUs (AMD EPYC).", "r²SCAN+SOC single point with density of states (10 atoms, 64 k-points, 512-point k-mesh for the density of states): 40 s on 16 vCPUs (AMD EPYC).", "Together these used 31 vCPU-minutes."]}}